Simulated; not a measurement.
{"formula": "Cd2P2Se6", "space_group": "C2/m", "property": "refractive index and optical absorption", "method": {"name": "r²SCAN+rVV10 by independent particles, moved to HSE06's gap, without excitons, local fields, phonons or spin–orbit coupling", "program": "dft", "known_error": "In our tests on 54 crystals with direct gaps over 1.2 eV, it missed the refractive index measured below the gap by 3% on average, while Abbe numbers were about a quarter too high, and absorption near the edge was often only half the measured."}, "notes": ["Local fields would lower the index and the absorption most for light polarised perpendicular to its layers. In our tests on four layered semiconductors, that index less the one within the layers was 0.2 to 0.6 too high, so a large birefringence may be half the real one, and a small one many times too small or of the wrong sign.", "The onsets share the error of HSE06's gap. In our tests on 150 semiconductors to which it gave 1 to 4 eV, HSE06 missed the measured gap by 0.3 eV on average, and was up to about 1 eV too narrow in ionic ones.", "The remaining notes are on the crystal's structure and ground state.", "The gap in r²SCAN+rVV10 is typically 20 to 30% too narrow, by our tests."], "values": {"refractive_index_at_long_wavelengths": 2.66, "electronic_permittivity": 7.09, "refractive_index_at_589_nm": 2.89, "refractive_index_at_589_nm_by_polarisation": {"perpendicular to the ab plane": 2.59, "along b": 3.03, "along a": 3.03}, "birefringence_at_long_wavelengths": 0.334, "birefringence_at_589_nm": 0.44, "abbe_number": null, "onset_of_direct_absorption_at_1_per_μm_eV": 2.83, "onset_above_band_gap_eV": 0.77, "onset_of_direct_absorption_at_10_per_μm_eV": 3.2, "direct_absorption_at_589_nm_per_μm": 0, "efficiency_of_an_ideal_solar_cell_0.5_μm_thick_by_direct_absorption_percent": 5.5}, "structure": {"cell": {"a": 6.514, "b": 11.284, "c": 7.176, "beta": 107.17}, "sites": [["Cd", "4g", 0, 0.1677, 0], ["P", "4i", 0.4472, 0, 0.835], ["Se", "4i", 0.26, 0, 0.256], ["Se", "8j", 0.244, 0.3392, 0.2596]], "relaxed_in": "r²SCAN+rVV10", "starting_structure": "a calculated one from the Alexandria database"}, "ground_state": {"method": "r²SCAN+rVV10", "program": "dft", "energy_above_hull_meV_per_atom": 0, "magnetic_order": "none"}, "notes_on_the_results": {"notes": ["Every transition is moved up by 0.49 eV, which makes the least direct gap 2.49 eV, as in HSE06. The band gap in HSE06 is 2.06 eV, and without phonons nothing is absorbed between the two.", "The transition across r²SCAN+rVV10's least direct gap, at Γ, is forbidden or nearly so: its Kane energy 2|p|²/m is under 0.01 eV. The first transition at that point whose mean Kane energy is 1 eV or more lies 0.50 eV higher.", "Direct absorption that is under 1 per μm, but can still matter in a thick piece, begins at the least direct gap of 2.49 eV.", "Some polarisation reaches 1 per μm at 2.78 eV, and at 3.02 eV all of them do, a spread of 0.24 eV. The first polarisation lies along b and the last nearly perpendicular to the ab plane, 90° apart.", "Up to 9 eV, the mean ε₂, smoothed by 0.1 eV, has peaks of 12 at 4.3 eV, 8.6 at 6.0 eV and 9.4 at 7.2 eV.", "The mean index rises by 0.2255 from 656 to 486 nm, for an Abbe number of 8.4, which doesn't count, since the crystal absorbs at or near those wavelengths.", "Sunlight (AM1.5G) offers 13.3 mA/cm² above the band gap of 2.06 eV, of which a film 500 nm thick on a mirror, with no reflection at its front, absorbs 3.5 by direct transitions. With only the radiative loss of a perfect absorber with that gap, a film's efficiency would be 5.5%. With so indirect a gap a real film also absorbs with a phonon's help, as silicon does, and could be far more efficient."]}, "run_times": {"this_property": ["HSE06 single point with band energies (10 atoms, 36 k-points, bands at 6 k-points): 42 s on 16 vCPUs (Intel Xeon).", "r²SCAN+rVV10 single point with independent-particle optics (10 atoms, 80 k-points, 120 bands, k·p interpolation between the k-points): 60 s on 4 vCPUs (Intel Xeon).", "r²SCAN+rVV10 single point with independent-particle optics (10 atoms, 80 k-points, 1 k-point for the optics, 18 empty bands): 64 s on 4 vCPUs (Intel Xeon).", "Together these used 19 vCPU-minutes."]}}